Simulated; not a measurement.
{"formula": "ZrMnFe", "space_group": "Imma", "property": "orbital make-up of the electronic states", "method": {"name": "r²SCAN, with Löwdin's projections of the states", "program": "our DFT code", "known_error": "In our tests on 61 crystals, our DFT code and VASP agreed within 0.05 eV on a centre and 1 point on a share nine times in ten, but another choice of orbitals often changes a share by 10 to 60% of itself, and typically moves a centre by 0.1 eV, or by 0.3 for an early metal's d and 0.7 for a metal's p."}, "notes": ["Our DFT code projects the states on free atoms' orbitals, made orthogonal by Löwdin's method, and our own script averages over energy, so counts and shares are approximate.", "A shell's centre is the mean energy of the middle 80% of its filled states, over all its element's atoms, and its marks are the means around their 10% and 90% points. Its count includes its share of the bonds, so a formally empty shell has one too.", "Energies are from the Fermi level, and states are counted down to −12 eV, or −17 for Zr 4d. A shell may have gaps between its marks, so its centre is a mean and needn't be a level. Weight in a distant band can pull a mark far out, and the centre too.", "Densities of states are of both spins, and are converged to about 5%, except beside narrow peaks and in dips. Those at the Fermi level are averaged over about 0.1 eV, so beside a steep edge they take in its tail.", "The rest of the states lies in shells that aren't named, such as most elements' outer s, or in no orbital, as between the atoms. Most metals' empty p shells aren't projected on, so their neighbours' counts and shares take in part of that weight.", "The remaining notes are on the crystal's structure and ground state.", "r²SCAN puts the magnetic metals Cr, Fe and Co too low in energy beside many of their compounds, so one that has been made can seem unstable, most of all where that element is among its competing phases.", "r²SCAN can give a metal moments that are too large, or that the real one lacks, and can choose the wrong order."], "caution": "The crystal's structure or ground state is in some doubt; see the notes after the results.", "structure": {"cell": {"a": 4.976, "b": 5.187, "c": 7.127}, "sites": [["Zr", "4e", 0, 0.25, 0.6235], ["Mn", "4a", 0, 0, 0], ["Fe", "4c", 0.25, 0.25, 0.25]], "relaxed_in": "r²SCAN", "starting_structure": "a calculated one from the Alexandria database"}, "values": {"filled_shells": {"Zr 4d": {"electrons_per_atom": 3.2, "centre_eV": -1.85, "lower_mark_eV": -3.8, "upper_mark_eV": -0.5}, "Mn 3d": {"electrons_per_atom": 5.8, "centre_eV": -1.86, "lower_mark_eV": -3.5, "upper_mark_eV": -0.4}, "Fe 3d": {"electrons_per_atom": 6.8, "centre_eV": -1.93, "lower_mark_eV": -3.5, "upper_mark_eV": -0.4}}, "states_at_the_fermi_level_per_eV_per_atom": 0.76, "mean_states_per_eV_per_atom_in_ranges_from_the_fermi_level": {"−1.5 to 0 eV": 1.69, "−0.3 to 0 eV": 1.25, "0 to 0.3 eV": 0.44, "0 to 1.5 eV": 0.68}, "shares_at_the_fermi_level_percent": {"Mn 3d": 36, "Fe 3d": 31, "Zr 4d": 14, "the rest": 19}, "states_at_the_fermi_level_per_eV_per_atom_of_its_element": {"Zr 4d": 0.32, "Mn 3d": 0.81, "Fe 3d": 0.71}}, "ground_state": {"method": "r²SCAN", "program": "our DFT code", "energy_above_hull_meV_per_atom": 53, "magnetic_order": "ferrimagnetic"}, "notes_on_the_results": {"notes": ["Within 1.5 eV of the Fermi level the density of states, per eV and atom and averaged over about 0.1 eV, is highest (2.02) at −0.95 eV. Within 1.5 eV of the Fermi level it is lowest (0.32) at +0.25 eV.", "The remaining notes are on the crystal's structure and ground state.", "Another structure of this formula, one from the Materials Project in space group Amm2, lies 11 meV per atom below the crystal."]}, "run_times": {"this_property": ["Our DFT code, r²SCAN single point with density of states (6 atoms, 10×10×10 k-mesh, 18×18×18 k-mesh for the density of states, spin-polarised): 76 s on 16 vCPUs (Intel Xeon)."]}}